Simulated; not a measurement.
{"formula": "Co2NiRh5", "space_group": "I4/mmm", "property": "orbital make-up of the electronic states", "method": {"name": "r²SCAN, with Löwdin's projections of the states", "program": "our DFT code", "known_error": "In our tests on 61 crystals, our DFT code and VASP agreed within 0.05 eV on a centre and 1 point on a share nine times in ten, but another choice of orbitals often changes a share by 10 to 60% of itself, and typically moves a centre by 0.1 eV, or by 0.3 for an early metal's d and 0.7 for a metal's p."}, "notes": ["Our DFT code projects the states on free atoms' orbitals, made orthogonal by Löwdin's method, and our own script averages over energy, so counts and shares are approximate.", "A shell's centre is the mean energy of the middle 80% of its filled states, over all its element's atoms, and its marks are the means around their 10% and 90% points. Its count includes its share of the bonds, so a formally empty shell has one too.", "Energies are from the Fermi level, and states are counted down to −12 eV. A shell may have gaps between its marks, so its centre is a mean and needn't be a level. Weight in a distant band can pull a mark far out, and the centre too.", "Densities of states are of both spins, and are converged to about 5%, except beside narrow peaks and in dips. Those at the Fermi level are averaged over about 0.1 eV, so beside a steep edge they take in its tail.", "The rest of the states lies in shells that aren't named, such as most elements' outer s, or in no orbital, as between the atoms. Most metals' empty p shells aren't projected on, so their neighbours' counts and shares take in part of that weight.", "The remaining notes are on the crystal's structure and ground state.", "r²SCAN puts the magnetic metals Cr, Fe and Co too low in energy beside many of their compounds, so one that has been made can seem unstable, most of all where that element is among its competing phases.", "r²SCAN can give a metal moments that are too large, or that the real one lacks, and can choose the wrong order."], "caution": "The crystal's structure or ground state is in some doubt; see the notes after the results.", "structure": {"cell": {"a": 5.33, "c": 7.299}, "sites": [["Co", "4c", 0, 0.5, 0], ["Ni", "2a", 0, 0, 0], ["Rh", "2b", 0, 0, 0.5], ["Rh", "8f", 0.25, 0.25, 0.25]], "relaxed_in": "r²SCAN", "starting_structure": "a calculated one from the Alexandria database"}, "values": {"filled_shells": {"Co 3d": {"electrons_per_atom": 7.6, "centre_eV": -2.96, "lower_mark_eV": -5.0, "upper_mark_eV": -0.7}, "Ni 3d": {"electrons_per_atom": 8.7, "centre_eV": -2.05, "lower_mark_eV": -4.1, "upper_mark_eV": -0.6}, "Rh 4d": {"electrons_per_atom": 8.3, "centre_eV": -2.96, "lower_mark_eV": -5.3, "upper_mark_eV": -0.6}}, "states_at_the_fermi_level_per_eV_per_atom": 0.86, "mean_states_per_eV_per_atom_in_ranges_from_the_fermi_level": {"−1.5 to 0 eV": 1.51, "−0.3 to 0 eV": 1.02, "0 to 0.3 eV": 0.87, "0 to 1.5 eV": 1.01}, "shares_at_the_fermi_level_percent": {"Rh 4d": 59, "Co 3d": 20, "Ni 3d": 12, "the rest": 9}, "states_at_the_fermi_level_per_eV_per_atom_of_its_element": {"Co 3d": 0.7, "Ni 3d": 0.81, "Rh 4d": 0.82}}, "ground_state": {"method": "r²SCAN", "program": "our DFT code", "energy_above_hull_meV_per_atom": 41, "magnetic_order": "ferromagnetic"}, "notes_on_the_results": {"notes": ["Within 1.5 eV of the Fermi level the density of states, per eV and atom and averaged over about 0.1 eV, is highest (1.97) at −0.70 eV. Within 1.5 eV of the Fermi level it is lowest (0.53) at the upper end of that range.", "The remaining notes are on the crystal's structure and ground state.", "The ground state leaves out spin–orbit coupling, which is strong on Rh, and can change or remove the moments, and with them the order and any gap."]}, "run_times": {"this_property": ["Our DFT code, r²SCAN single point with density of states (8 atoms, 10×10×10 k-mesh, 17×17×17 k-mesh for the density of states, spin-polarised): 58 s on 16 vCPUs (AMD EPYC)."]}}